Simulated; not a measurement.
{"formula": "Y2Cu2Zn15", "space_group": "R-3m", "property": "orbital make-up of the electronic states", "method": {"name": "r²SCAN, with Löwdin's projections of the states", "program": "our DFT code", "known_error": "In our tests on 61 crystals, our DFT code and VASP agreed within 0.05 eV on a centre and 1 point on a share nine times in ten, but another choice of orbitals often changes a share by 10 to 60% of itself, and typically moves a centre by 0.1 eV, or by 0.3 for an early metal's d and 0.7 for a metal's p."}, "notes": ["Our DFT code projects the states on free atoms' orbitals, made orthogonal by Löwdin's method, and our own script averages over energy, so counts and shares are approximate.", "A shell's centre is the mean energy of the middle 80% of its filled states, over all its element's atoms, and its marks are the means around their 10% and 90% points. Its count includes its share of the bonds, so a formally empty shell has one too.", "In our tests against measurement (in arXiv:1505.05245 and arXiv:2007.11150), r²SCAN put the d states of Zn and Cd 1.6 to 3.2 eV too high.", "Energies are from the Fermi level, and states are counted down to −12 eV, or −17 for Y 4d and Zn 3d. A shell may have gaps between its marks, so its centre is a mean and needn't be a level. Weight in a distant band can pull a mark far out, and the centre too.", "Densities of states are of both spins, and are converged to about 5%, except beside narrow peaks and in dips. Those at the Fermi level are averaged over about 0.1 eV, so beside a steep edge they take in its tail.", "The d shell of Y is wide enough to take in part of the neighbours' states, so its weight in the filled states and at the Fermi level can be too high."], "caution": "Some of these results are doubtful; see the notes after them.", "structure": {"cell": {"a": 8.795, "c": 12.924}, "sites": [["Y", "6c", 0, 0, 0.3356], ["Cu", "6c", 0, 0, 0.0998], ["Zn", "9d", 0.5, 0, 0.5], ["Zn", "18f", 0.2897, 0, 0], ["Zn", "18h", 0.1643, 0.8357, 0.4861]], "relaxed_in": "r²SCAN", "starting_structure": "a calculated one from the Alexandria database"}, "values": {"filled_shells": {"Y 4d": {"electrons_per_atom": 3.0, "centre_eV": -2.05, "lower_mark_eV": -6.6, "upper_mark_eV": -0.3}, "Cu 3d": {"electrons_per_atom": 9.8, "centre_eV": -2.99, "lower_mark_eV": -3.8, "upper_mark_eV": -2.3}, "Zn 3d": {"electrons_per_atom": 10.0, "centre_eV": -7.71, "lower_mark_eV": -8.4, "upper_mark_eV": -7.1}}, "states_at_the_fermi_level_per_eV_per_atom": 0.35, "mean_states_per_eV_per_atom_in_ranges_from_the_fermi_level": {"−1.5 to 0 eV": 0.36, "−0.3 to 0 eV": 0.36, "0 to 0.3 eV": 0.26, "0 to 1.5 eV": 0.21}, "shares_at_the_fermi_level_percent": {"Y 4d": 33, "Cu 3d": 2, "Zn 3d": 2, "the rest": 63}, "states_at_the_fermi_level_per_eV_per_atom_of_its_element": {"Y 4d": 1.1, "Cu 3d": 0.081, "Zn 3d": 0.009}}, "ground_state": {"method": "r²SCAN", "program": "our DFT code", "energy_above_hull_meV_per_atom": 29, "magnetic_order": "none"}, "notes_on_the_results": {"notes": ["Within 1.5 eV of the Fermi level the density of states, per eV and atom and averaged over about 0.1 eV, is highest (0.41) at −1.25 eV. Within 1.5 eV of the Fermi level it is lowest (0.16) at +1.10 eV.", "The rest of the states lies in shells that aren't named, such as most elements' outer s, or in no orbital, as between the atoms. At the Fermi level it is so large that the named shells are a poor description. Most metals' empty p shells aren't projected on, so their neighbours' counts and shares take in part of that weight."]}, "run_times": {"this_property": ["Our DFT code, r²SCAN single point with density of states (19 atoms, 6×6×6 k-mesh, 10×10×10 k-mesh for the density of states): 39 s on 16 vCPUs (AMD EPYC)."]}}